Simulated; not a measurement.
{"formula": "LaZnPO", "space_group": "P4/nmm", "property": "surface energy and band edges", "of": {"face": "(1 0 1)", "termination": "P, with ZnO at 0.59 Å beneath it as cut"}, "method": {"name": "r²SCAN on a slab, with HSE06 for the band edges that are marked so", "program": "dft", "known_error": "In our tests on ten faces, ionisation energies were on average 0.4 eV off in HSE06 and 0.8 in r²SCAN, and up to 1.1 and 1.7 too low (MgO), and seven faces' affinities 0.3 and 0.4 eV off on average, and up to 0.9 and 1.2; the surface energy is untested."}, "notes": ["The cut breaks 10.1 La–P (3.36 Å), 5.1 La–O (2.37 Å) and 5.1 Zn–P (2.48 Å) bonds per nm², besides 5.1 Zn–Zn (2.85 Å) contacts, for the two new faces together.", "The slab is bare and stoichiometric. A learned potential (PET-OMat) chose its cut and starting positions, from which r²SCAN relaxed it, with its middle held. A reconstruction may have been missed."], "values": {"surface_energy_J_per_m2": 0.9, "ionisation_energy_eV": 4.73, "electron_affinity_eV": 3.82, "ionisation_energy_hse06_eV": 4.99, "electron_affinity_hse06_eV": 3.56, "gap_at_face_eV": 0.91, "tensile_surface_stress_averaged_over_directions_N_per_m": 1.1, "outer_atoms_move_out_from_slab_middle_A": {"P": -0.09}}, "structure": {"origin_choice": 2, "cell": {"a": 4.028, "c": 8.94}, "sites": [["La", "2c", 0.25, 0.25, 0.3608], ["Zn", "2a", 0.75, 0.25, 0], ["P", "2c", 0.25, 0.25, 0.8388], ["O", "2b", 0.75, 0.25, 0.5]], "relaxed_in": "r²SCAN", "starting_structure": "a calculated one from the Materials Project", "slab": {"atoms": 40, "thickness_A": 18.4, "surface_cell": {"a": 4.03, "b": 9.81, "gamma": 90.0}}}, "ground_state": {"method": "r²SCAN", "program": "dft", "energy_above_hull_meV_per_atom": 0, "magnetic_order": "none"}, "notes_on_the_results": {"notes": ["Another cut of this face gives 0.89 J/m².", "The remaining notes are on the crystal's structure and ground state.", "At its size, the gap in r²SCAN is typically 20 to 40% too narrow, by our tests, and can be under half the real one."]}, "run_times": {"this_property": ["The learned potential PET-OMat, first guess at the structure, which DFT may not use (8 atoms): 9 s on 4 vCPUs (Intel Xeon).", "The learned potential PET-OMat, screening and relaxations of candidate slabs, 3 runs (at most 128 atoms): from 31 s (1 face) to 2.2 min (13 faces) on 16 vCPUs, summing to 3.4 min.", "r²SCAN relaxation in a fixed cell, 2 runs (cell with vacuum): 14 s (32 atoms, 12 k-points, 5 steps) and 16 s (24 atoms, 18 k-points, 6 steps) on 16 vCPUs (AMD EPYC).", "r²SCAN single point, 4 runs: from 6 s (8 atoms, 252 k-points) to 60 s (32 atoms, 21 k-points, cell with vacuum) on 4 vCPUs, summing to 1.7 min.", "r²SCAN relaxation in a fixed cell, 6 runs (cell with vacuum): from 19 s (24 atoms, 18 k-points, 6 steps) to 39 s (48 atoms, 12 k-points, 4 steps) on 16 vCPUs (AMD EPYC), summing to 2.7 min.", "r²SCAN single point, 6 runs (cell with vacuum): from 14 s (24 atoms, 21 k-points) to 26 s (48 atoms, 21 k-points) on 16 vCPUs (AMD EPYC), summing to 1.9 min.", "r²SCAN single point, 5 runs: from 12 s (8 atoms, 252 k-points) to 32 s (32 atoms, 8 k-points, cell with vacuum) on 4 vCPUs (AMD EPYC), summing to 1.9 min.", "r²SCAN single point with band energies, 4 runs (cell with vacuum): from 37 s (40 atoms, 28 k-points, bands at 26 k-points) to 52 s (48 atoms, 21 k-points, bands at 21 k-points) on 16 vCPUs (AMD EPYC), summing to 2.9 min.", "r²SCAN single point with band energies, 2 runs (8 atoms, bands at 1 k-point): 8 s (147 k-points) and 8 s (128 k-points) on 4 vCPUs (AMD EPYC).", "HSE06 single point with band energies (8 atoms, 147 k-points, bands at 2 k-points): 22 s on 16 vCPUs (AMD EPYC).", "HSE06 single point, 4 runs (8 k-points, cell with vacuum): from 33 s (24 atoms) to 72 s (32 atoms) on 16 vCPUs (AMD EPYC), summing to 3.0 min.", "Together these used 4.2 vCPU-hours.", "These runs were for 4 cuts of its faces together."]}}